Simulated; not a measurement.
{"formula": "GeBr4", "space_group": "P2_1/c", "property": "band gap", "method": {"name": "HSE06, without phonons or spin–orbit coupling, but for the values that name the coupling", "program": "dft", "known_error": "In our tests on crystals of molecules or rare-gas atoms, HSE06's gap was 2 to 4.6 eV narrower than our G₀W₀'s and 3.8 narrower than one measured band gap, though 0.3 above one edge of absorption."}, "notes": ["Coordinates of k are in the reciprocal axes of the conventional cell."], "structure": {"cell": {"a": 10.042, "b": 6.699, "c": 10.157, "beta": 102.04}, "sites": [["Ge", "4e", 0.248, 0.0759, 0.364], ["Br", "4e", 0.0651, 0.072, 0.1876], ["Br", "4e", 0.1931, 0.5861, 0.0428], ["Br", "4e", 0.3089, 0.1023, 0.9216], ["Br", "4e", 0.4271, 0.5831, 0.8033]], "relaxed_in": "r²SCAN+rVV10", "starting_structure": "a measured one from the Crystallography Open Database"}, "values": {"band_gap_eV": 4.21, "gap_type": "indirect", "valence_top_at": "zone-boundary point k = (0.5, 0, 0)", "conduction_bottom_at": "Γ", "least_direct_gap_eV": 4.24, "least_direct_gap_at": "Γ", "band_gap_with_spin_orbit_eV": 4.15}, "ground_state": {"method": "r²SCAN+rVV10", "program": "dft", "energy_above_hull_meV_per_atom": 0, "band_gap_eV": 3.36, "magnetic_order": "none"}, "notes_on_the_results": {"notes": ["The gap with spin–orbit coupling is HSE06's, less the 0.06 eV that the coupling takes from the gap in r²SCAN on this structure.", "In r²SCAN the coupling makes the gap direct."]}, "run_times": {"this_property": ["HSE06 single point with band energies (20 atoms, 12 k-points, bands at 9 k-points): 37 s on 32 vCPUs (AMD EPYC).", "r²SCAN single point (20 atoms, 18 k-points): 11 s on 4 vCPUs (AMD EPYC).", "r²SCAN single point (20 atoms, 54 k-points): 8 s on 16 vCPUs (AMD EPYC).", "r²SCAN single point with band energies, 2 runs (20 atoms, 18 k-points): 10 s (bands at 45 k-points) and 22 s (bands at 25 k-points) on 16 vCPUs.", "r²SCAN+SOC single point with band energies (20 atoms, 18 k-points, with a search for the band edges over many further k-points): 24 s on 16 vCPUs (Intel Xeon).", "Together these used 38 vCPU-minutes.", "Of these, the runs added for a study of the band edges with spin–orbit coupling (methods run: r²SCAN, r²SCAN+SOC) used 18 vCPU-minutes.", "A calculation may also rest on runs that weren't added for it."]}}